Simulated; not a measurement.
{"formula": "Cs2RbPuO5", "space_group": "Immm", "property": "Bader charges", "method": {"name": "r²SCAN+U (U = 1 eV on Pu), with Bader's analysis of the density", "program": "our DFT code", "known_error": "In our tests on over 100 crystals, our DFT code's and VASP's mean charges of an element differed by 0.01 e in the median, and by about 0.3 e at most, in perchlorates, where our DFT code's match a calculation with all the electrons."}, "notes": ["Sites are numbered by element in the order of the structure's list, and are given only where an element's atoms differ by 0.05 e or more.", "A Bader charge is not an oxidation state: in a salt it's usually smaller, and in an alloy it also counts how the atoms share the space.", "Our own script averages the atoms' charges, and gives any maximum of the density on a bond between two like atoms of a non-metal or metalloid to those atoms.", "The values leave out spin–orbit coupling.", "The remaining notes are on the crystal's structure and ground state.", "With spin–orbit coupling a gap in r²SCAN+U is usually too narrow, so it needn't be nearer the real one than the gap without.", "r²SCAN+U can choose the wrong magnetic order, or give one to a crystal that really has none."], "caution": "The crystal's structure or ground state is in some doubt; see the notes after the results.", "structure": {"cell": {"a": 4.349, "b": 6.459, "c": 13.645}, "sites": [["Cs", "4i", 0, 0, 0.2751], ["Rb", "2b", 0, 0.5, 0.5], ["Pu", "2d", 0.5, 0, 0.5], ["O", "2c", 0.5, 0.5, 0], ["O", "8l", 0, 0.2894, 0.1007]], "relaxed_in": "r²SCAN+U (U = 1 eV on Pu)", "starting_structure": "a calculated one from the Alexandria database"}, "values": {"mean_charges_e": {"Cs": 0.85, "Rb": 0.88, "Pu": 2.72, "O": -1.06}, "charges_of_unlike_sites_e": {"O1": -1.13, "O2": -1.04}, "mean_basin_volumes_Å3": {"Cs": 34.6, "Rb": 27.6, "Pu": 12.9, "O": 16.1}}, "ground_state": {"method": "r²SCAN+U", "program": "our DFT code", "energy_above_hull_meV_per_atom": 0, "magnetic_order": "antiferromagnetic"}, "notes_on_the_results": {"notes": ["The remaining notes are on the crystal's structure and ground state.", "The ground state's moments on plutonium are the spins alone, without the orbital moments that spin–orbit coupling brings. The real moments on plutonium, and their order, may be quite different, or they may vanish."]}, "run_times": {"this_property": ["Our DFT code, r²SCAN+U single point with Bader charges (18 atoms, 120 k-points, spin-polarised): 53 s on 16 vCPUs (Intel Xeon)."]}}